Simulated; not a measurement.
{"material": "A free film of monoclinic (P2₁/c) ZrO2 with (010) faces, 6 layers of cations thick, at +3% biaxial strain, bare", "series": ["A free film of monoclinic (P2₁/c) ZrO2 with (010) faces, 6 layers of cations thick, bare. What changes is the strain.", "A free film of ZrO2 with faces that come from the fluorite cube's {100}, 6 layers of cations thick, at +3% biaxial strain, bare. What changes is the phase and its face.", "A free film of a compound in the phase monoclinic (P2₁/c) with (010) faces, 6 layers of cations thick, at +3% biaxial strain, bare. What changes is the compound."], "method": "Plane-wave PAW DFT in VASP 6.6.1, with static nuclei and a 600 eV cutoff, on a neutral periodic film of Zr12O24 with 14 Å of vacuum and a dipole correction. It was cut from the crystal's r²SCAN+rVV10 structure (indexed on a cell of 5.130, 5.234 and 5.291 Å at 90.0°, 99.1° and 90.0°), with a face of 5.284 × 5.450 Å at 80.9°. Energies are on a 2×2 k-mesh that is shifted off Γ. Levels are on a 2×2 one with Γ, which can miss a band's edge, and so are HSE06's energies, as differences from r²SCAN+rVV10's. One-shot HSE06 is HSE06's energy and levels on r²SCAN+rVV10's orbitals, without self-consistency. There is no vibrational energy, substrate or electrode. The learned potential PET-MAD, with an electrostatic term of ours, relaxed 194 arrangements of a face on 1 cut between the layers of cations, with the inside held, and then 34 whole films. It also relaxed 20 starts made from the forms that like films take at another thickness or strain, in a smaller cell or in a like compound. This film comes from such a start. With steps from PET-MAD, r²SCAN+rVV10 relaxed 3 structures, and this is the lowest that keeps the phase. The others ended +0.22 and +0.49 eV from it. No larger cell was searched, and no other phase unless this film or a like one fell into it. Every atom was free, with no symmetry. The other functionals' values are single points on that structure and on its crystal's. By our own marks, a film keeps its phase if at most a twentieth of its middle layers' bonds break, as few are new, and as vectors they lie within 0.42 Å of the crystal's on average. A bond that moves by over 1.2 Å counts as broken.", "known_errors": ["r²SCAN+rVV10's bare surface energies, as means over Wulff shapes, against 17 measured on oxides, nearly all by calorimetry on powders: 28% off on average (our mark is 25%), and 7 are too large in size; the changes between them are 79% off (mark 50%), and 37 of 49 go the right way. This missed our marks. The measurements disagree too: monoclinic ZrO2 has 3.45 J/m² by its heat of solution (Radha et al., 2009), and 1.93 by that of adsorbing water (Drazin and Castro, 2015).", "r²SCAN+rVV10's shifts of the outer atoms, against 18 from diffraction on TiO2, Al2O3, MgO and ZnO: 64% off on average (our mark is 40%), and 12 are too large in size; 16 of 18 have the right sign. This missed our marks.", "The crystals' ionisation energies in HSE06, one-shot or self-consistent, against 9 from photoemission on oxides and GaN: 7% off on average (our mark is 10%), and 3 are too large in size; the changes between them are 71% off (mark 50%), and 24 of 27 go the right way. This missed our marks.", "A search with twice the effort, from another seed, found a lower form, by over 0.02 J/m², in 0 of 40 bare films that keep their phase. The largest gain was 0.00 J/m², or 0% of their mean surface energy.", "The records give the forms so found, but a film with no such start may have missed as much.", "In PBEsol, Quantum ESPRESSO's energies for each area differ from VASP's by 1.1% on average, in 82 of our bare films.", "On average over the 319 of our bare ZrO2 films that had both, one-shot HSE06 differs from self-consistent HSE06 by 0.2% in the energy for each area, +0.05 eV (+0.6%) in the ionisation energy and +0.12 eV (+2.4%) in the gap."], "thickness_at_the_crystal's_density_nm": 1.53, "r²SCAN+rVV10_phase": "Of the 42 bonds that its middle has as cut, it has broken 2, and it has made 0 new. As vectors they lie 0.35 Å from the crystal's. The coordination there is 6.4. So it keeps its phase.", "energies": {"about": "The film's energy over that of its crystal under the same strain, for the area of its two faces, so it's their mean.", "surface_energy_J_per_m2": {"r²SCAN+rVV10": 1.772, "r²SCAN": 1.569, "PBEsol": 1.51, "LDA": 1.775, "one-shot HSE06": 1.519, "HSE06": 1.518, "spread_as_percent_of_the_main_value": 15}, "the_compound's_usual_phase": "monoclinic (P2₁/c)", "the_film's_energy_over_that_phase's_crystal_meV_per_cation": {"r²SCAN+rVV10": 568.9, "r²SCAN": 498.2, "PBEsol": 500.7, "LDA": 607.2, "one-shot HSE06": 493.3, "HSE06": 492.9}, "its_own_crystal's_part_of_that_meV_per_cation": {"r²SCAN+rVV10": 44.8, "r²SCAN": 34.2, "PBEsol": 54.0, "LDA": 82.1, "one-shot HSE06": 44.1, "HSE06": 43.9}}, "r²SCAN+rVV10_stress": {"about": "The film's stress beyond its crystal's, as the mean of its two faces. It's positive where a face would shrink, and x is along the cell's first axis.", "surface_stress_N_per_m": {"xx": 2.68, "yy": 8.42, "xy": -0.16}, "the_crystal's_own_GPa": {"xx": 8.53, "yy": 6.73, "xy": -1.05}}, "levels_eV": {"the_top's_vacuum_over_the_bottom's": {"r²SCAN+rVV10": 0.0, "r²SCAN": 0.0, "PBEsol": 0.0, "LDA": 0.0, "HSE06": 0.0}, "about_the_edges": "Against the vacuum beside each face. The film's own edges are its last filled and first empty levels, wherever in the film they lie. The crystal's edges are those of the bulk, placed by the mean potential at the middle layers' cations, so they leave out surface states and confinement.", "the_film's_own_edges": {"r²SCAN+rVV10": {"top": {"ionisation_energy": 7.88, "electron_affinity": 4.05}, "bottom": {"ionisation_energy": 7.88, "electron_affinity": 4.05}, "gap": 3.83}, "one-shot HSE06": {"top": {"ionisation_energy": 8.63, "electron_affinity": 3.59}, "bottom": {"ionisation_energy": 8.63, "electron_affinity": 3.59}, "gap": 5.05}, "HSE06": {"top": {"ionisation_energy": 8.62, "electron_affinity": 3.69}, "bottom": {"ionisation_energy": 8.62, "electron_affinity": 3.69}, "gap": 4.93}}, "the_crystal's_edges": {"r²SCAN+rVV10": {"top": {"ionisation_energy": 8.11, "electron_affinity": 3.75}, "bottom": {"ionisation_energy": 8.11, "electron_affinity": 3.75}, "gap": 4.36}, "one-shot HSE06": {"top": {"ionisation_energy": 8.84, "electron_affinity": 3.28}, "bottom": {"ionisation_energy": 8.84, "electron_affinity": 3.28}, "gap": 5.56}, "HSE06": {"top": {"ionisation_energy": 8.84, "electron_affinity": 3.38}, "bottom": {"ionisation_energy": 8.84, "electron_affinity": 3.38}, "gap": 5.46}}}, "r²SCAN+rVV10_structure": {"about": "Coordinations are Hoppe's effective ones, with their weighted bond lengths. An anion's charge is Bader's, with its hydrogens'. A face's anions are those down to 1.2 Å under its outer layer of cations.", "space_group_within_0.05_A": "Pc", "its_cut_leaves_two_like_faces": true, "the_crystal": {"coordination": 6.6, "bond_A": 2.153, "bader_charge_e": 2.68, "anions": ["4 O on 3 cations at 2.10 Å, -1.31 e", "4 O on 4 cations at 2.23 Å, -1.37 e"]}, "layers_of_cations_from_the_top": {"coordination": [5.2, 6.4, 6.4, 6.4, 6.4, 5.2], "bond_A": [2.119, 2.169, 2.156, 2.156, 2.169, 2.119], "bader_charge_e": [2.63, 2.66, 2.68, 2.68, 2.66, 2.63]}, "spacings_between_them_A": [2.353, 2.615, 2.536, 2.615, 2.353], "their_changes_from_the_crystal's_percent": [-7.6, 2.7, -0.4, 2.7, -7.6], "each_face's_anions_and_any_foreign_ones_inside": {"top": ["2 O on 2 cations at 2.01 Å, -1.25 e", "2 O on 4 cations at 2.27 Å, -1.38 e"], "bottom": ["2 O on 2 cations at 2.01 Å, -1.25 e", "2 O on 4 cations at 2.27 Å, -1.38 e"]}, "cell_A": [[5.284, 0.0, 0.0], [0.865, 5.381, 0.0], [0.0, 0.0, 28.5]], "fractional_positions": {"O": "0.9992 0.9889 0.7542; 0.4964 0.4937 0.7540; 0.4980 0.9901 0.6921; 0.9996 0.4937 0.6920; 0.5124 0.4862 0.6643; 0.9943 0.0108 0.6639; 0.0990 0.6052 0.6038; 0.5314 0.0210 0.5979; 0.6147 0.5497 0.5777; 0.0587 0.1402 0.5776; 0.9377 0.8603 0.5139; 0.4462 0.0369 0.5041; 0.4462 0.5369 0.4959; 0.9377 0.3603 0.4861; 0.0588 0.6401 0.4224; 0.6148 0.0496 0.4223; 0.5315 0.5209 0.4020; 0.0992 0.1051 0.3962; 0.9945 0.5106 0.3361; 0.5126 0.9861 0.3357; 0.9998 0.9935 0.3080; 0.4983 0.4899 0.3079; 0.4965 0.9934 0.2460; 0.9994 0.4886 0.2458", "Zr": "0.2505 0.7444 0.7188; 0.7476 0.2393 0.7188; 0.2383 0.2535 0.6365; 0.7502 0.7317 0.6360; 0.2822 0.8021 0.5519; 0.7311 0.2310 0.5371; 0.7312 0.7309 0.4629; 0.2823 0.3020 0.4481; 0.7504 0.2316 0.3640; 0.2384 0.7534 0.3635; 0.7480 0.7390 0.2812; 0.2509 0.2441 0.2812"}}, "run_times": ["a crystal's r²SCAN+rVV10 relaxation in VASP, with steps from PET-MAD, 11 runs (12 to 24 atoms): 274 to 1,537 s each on 16 vCPUs (AMD EPYC, Intel Xeon).", "a search of the faces with the learned potential PET-MAD, 2 runs (36 atoms): 110 to 175 s each on 16 vCPUs (AMD EPYC).", "a film's r²SCAN+rVV10 relaxation in VASP, with steps from PET-MAD, 3 runs (36 atoms): 523 to 632 s each on 16 vCPUs (AMD EPYC, Intel Xeon).", "relaxations with the learned potential PET-MAD, 2 runs (36 atoms): 30 to 38 s each on 8 vCPUs (AMD EPYC, Intel Xeon).", "a film's single points in VASP, in r²SCAN+rVV10, r²SCAN, PBEsol and the LDA, with Bader's charges by critic2 (36 atoms): 495 s on 16 vCPUs (AMD EPYC).", "a film's one-shot HSE06 single point in VASP, after one in r²SCAN+rVV10 (36 atoms): 412 s on 16 vCPUs (Intel Xeon).", "a film's HSE06 single point in VASP, after one in r²SCAN+rVV10 (36 atoms): 2,307 s on 32 vCPUs (AMD EPYC).", "a crystal's single points in VASP, in r²SCAN+rVV10, r²SCAN, PBEsol and the LDA, with Bader's charges by critic2, 2 runs (12 atoms): 162 to 173 s each on 8 vCPUs (AMD EPYC, Intel Xeon).", "a crystal's one-shot HSE06 single point in VASP, after one in r²SCAN+rVV10, 3 runs (12 atoms): 96 to 197 s each on 8 vCPUs (AMD EPYC, Intel Xeon).", "a crystal's HSE06 single point in VASP, after one in r²SCAN+rVV10, 2 runs (12 atoms): 515 to 1,066 s each on 16 vCPUs (AMD EPYC, Intel Xeon).", "a crystal's single points in VASP, in r²SCAN+rVV10, r²SCAN, PBEsol and the LDA, with Bader's charges by critic2 (12 atoms): 179 s on 16 vCPUs (AMD EPYC).", "a crystal's HSE06 single point in VASP, after one in r²SCAN+rVV10 (12 atoms): 1,148 s on 32 vCPUs (AMD EPYC).", "a crystal's r²SCAN+rVV10 relaxation in VASP, with steps from PET-MAD, 2 runs (12 atoms): 330 to 446 s each on 8 vCPUs (Intel Xeon)."]}